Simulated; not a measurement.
{"title": "Infrared bands before and after a step. Co-reactant's ligand exchange, on β-Si₃N₄(0001) with 6.0 NH₂ and 6.0 NH per nm²: first HfCl₄ binds at N–H and loses Cl as HCl; then NH₃ replaces the grafted group's Cl with NH₂, releasing HCl (twice); and in this step NH₃ replaces the grafted group's Cl with NH₂, releasing HCl", "sort": "co-reactant's ligand exchange", "process": "Steps of this sort occur in a co-reactant's half-cycle of atomic layer deposition. These molecules and this surface are one of many combinations that were calculated for comparison, and need not be a working process.", "equation": "N–HfCl(NH₂)₂* + NH₃ → N–Hf(NH₂)₃* + HCl", "notation": "A star marks what is bound to the surface. The atoms before a grafted atom count the surface's hydrogens that its ligands have taken, and it may be bonded to more.", "surface": "β-Si₃N₄(0001) with 6.0 NH₂ and 6.0 NH per nm², carrying the product of N–H* + HfCl₄ → N–HfCl₃* + HCl, and then of N–HfCl₃* + NH₃ → N–HfCl₂(NH₂)* + HCl, and then of N–HfCl₂(NH₂)* + NH₃ → N–HfCl(NH₂)₂* + HCl. Its Hf atom is bonded to one N and three NH₂ of the face's own", "molecules": ["HfCl₄, hafnium tetrachloride", "NH₃, ammonia", "HCl, hydrogen chloride"], "series": [{"series": "on β-Si₃N₄(0001) with 6.0 NH₂ and 6.0 NH per nm²: first MCl₄ binds at N–H and loses Cl as HCl; then NH₃ replaces the grafted group's Cl with NH₂, releasing HCl (twice); and in this step NH₃ replaces the grafted group's Cl with NH₂, releasing HCl", "what_changes": "the central atom M", "here": "Hf"}, {"series": "on β-Si₃N₄(0001) with 6.0 NH₂ and 6.0 NH per nm²: first HfL₄ binds at N–H and loses L as HL; then NH₃ replaces the grafted group's L with NH₂, releasing HL (twice); and in this step NH₃ replaces the grafted group's L with NH₂, releasing HL", "what_changes": "the ligand L", "here": "Cl"}, {"series": "on β-Si₃N₄(0001) with 6.0 NH₂ and 6.0 NH per nm²: NH₃ replaces one Cl of grafted HfCl₄ after another", "what_changes": "the number of ligands already replaced", "here": 2}], "method": {"structures": "The slab was cut from the bulk crystal, with five atomic planes. Its lowest layers are held at the bulk's places, and their cut bonds are capped with H. Its top was annealed with the learned potential PET-MAD-S 1.6, and r²SCAN+rVV10 then chose among several forms. The cell has r²SCAN+rVV10's own lattice constants. The crystal's own narrow channels run straight through the slab, to its held back. A learned potential (or in a few steps a rule) proposed the step's product, and r²SCAN+rVV10 in our DFT code relaxed it and the surface before the step. Lower forms may exist. The periodic cell is 13.16 by 13.16 Å at 120°, with about 10 Å of vacuum along z. For this record each method relaxed all but the 60 held atoms again, in that same cell, by our quasi-Newton optimiser on VASP's forces, to 0.015 eV/Å unless a doubt says otherwise.", "dft": "Plane-wave PAW DFT in VASP 6.6.1, with a cutoff of 520 eV, the Γ point alone, Gaussian smearing of 0.01 eV, a dipole correction, and no spin unless a note says so. A value is r²SCAN+rVV10's unless it names another method.", "vibrations": "Each method's force constants are from central differences of its forces, at ±0.03 Å, or ±0.015 Å for an H on C, N, O, F or another H. Only the atoms whose positions are listed move: the added and the reacting groups, some other groups whose bond to H the step stretches, shortens or turns, and some of the atoms that hold them. The others are held in place, and atoms that a translation of the slab relates share their constants.", "bands": "A band gathers nearby modes with one assignment, and gives their summed intensity and their mean wavenumber, weighted by the intensities of r²SCAN+rVV10's modes. Another method's modes, and those with every moving H replaced by D, are matched by overlap, and left out where that is poor. Modes under 300 cm⁻¹ aren't given, nor the slab's own, nor most that are dark because like groups move out of phase. A band's coupling is the kinetic energy that the held neighbours would have as free masses, as a share of its own. It's stated from 4%, where the band is less sure, and the band is left out from 8%, or from 30% for a ligand's own motion. Some that are given still lie among the slab's own phonons, and would mix with them.", "assignments": "Our code makes the assignments, by each bond's share of the potential energy and the bends' kinetic energies. Shares are rough for bends, and for bonds in a ring or a bridge, so a name with a share under half is unsure too. “On” lists a group's bonded neighbours, and a dash says nothing of a bond's order. Symmetric and antisymmetric compare a bridge's bonds to like atoms, and otherwise the like bonds of the atom that is named first. A skeletal bend changes the directions of the named atom's bonds to heavy atoms. Its share is scaled down above 1100 cm⁻¹, where such motion is mostly recoil. A group is called hydrogen-bonded if its H points towards a C, N, O or F within 2.2 Å, and weakly so within 2.6 Å. Those limits are 2.3 and 2.9 Å for a heavier chalcogen or halogen, and 1.8 and 2.05 Å for a hydride. A force constant is the Cartesian one between the bond's two atoms, along the bond, and not a valence one.", "intensities": "An intensity is the usual double-harmonic one, per mole of cells, for only the named directions of the field. The normal one is from the slope of the whole cell's dipole, so it includes the slab's screening, and is that for a field in the vacuum. That slope is found from the forces in fields of ±0.1 V/Å in PBEsol, and otherwise from the displacements. The in-plane one sums both directions, from PBEsol's Born charges by perturbation theory, with no dipole correction. These are rough on so few k-points, and what their sum misses zero by is taken off the slab's own heavy atoms. ", "anharmonicity": "“With anharmonicity” is an estimate for stretches of H, which takes each bond as a Morse oscillator whose exponent is from DFT's forces at ±0.06 Å, with one exponent for all of a carbon's H. It's rough for hydrogen-bonded groups."}, "known_errors": ["Against 27 measured bands of groups on oxides and nitrides, mostly as powders or films, r²SCAN+rVV10's wavenumbers (with anharmonicity for stretches of H, and otherwise harmonic) are a median 1.5% off, or 27 cm⁻¹, with 11 too high. 25 are within 6%, and the worst is 9% off. Of 24 differences of 20 cm⁻¹ or more between like bands, 19 have the right sign, and their median error is 60%. 2 more measured bands couldn't be matched with a calculated one. 1 hadn't finished, and couldn't turn the verdict. That missed our marks, which were a median of 2.5%, nine in ten within 6%, four signs in five, and differences to 50%.", "Intensities weren't checked on surfaces. In 21 measured bands of 8 small gases, r²SCAN+rVV10's are a median 18% off, and lie between 0.7 and 1.6 times the measured ones, which are themselves unsure by 10 to 20%.", "The former's intensities of over 10 km/mol changed by a median of under 1% (at most 87%).", "The former's intensities of over 10 km/mol changed by a median 3% (at most 25%).", "Wavenumbers are unscaled, and are for this one structure at rest, with its periodic images moving in phase. Overtones, Fermi resonances, line widths, temperature, other conformers and sites, and coupling to groups that are held are all left out."], "before_the_step": {"moving_atoms": "HfSi₆N₉H₁₅Cl", "modes_given": "42 of 96", "bands": [{"assignment": "antisymmetric N–H stretch of weakly hydrogen-bonded NH₂ on Hf and Si", "at": "N133", "modes": 1, "harmonic_per_cm": {"r²SCAN+rVV10": 3597, "rev-vdW-DF2": 3487, "PBEsol": 3503}, "with_anharmonicity_per_cm": 3438, "harmonic_with_D_per_cm": 2653, "bond_Å": {"r²SCAN+rVV10": 1.011, "rev-vdW-DF2": 1.021, "PBEsol": 1.022}, "force_constant_eV_per_Å2": 41.9, "hydrogen_bond": "2.42 Å from H to N"}, {"assignment": "antisymmetric N–H stretch of weakly hydrogen-bonded NH₂ on Si", "at": "N150", "modes": 1, "harmonic_per_cm": {"r²SCAN+rVV10": 3591, "rev-vdW-DF2": 3485, "PBEsol": 3506}, "with_anharmonicity_per_cm": 3433, "harmonic_with_D_per_cm": 2645, "bond_Å": {"r²SCAN+rVV10": 1.012, "rev-vdW-DF2": 1.021, "PBEsol": 1.023}, "force_constant_eV_per_Å2": 41.5, "hydrogen_bond": "2.29 Å from H to N"}, {"assignment": "antisymmetric N–H stretch of NH₂ on Hf", "at": "N164", "modes": 1, "harmonic_per_cm": {"r²SCAN+rVV10": 3583, "rev-vdW-DF2": 3476, "PBEsol": 3499}, "with_anharmonicity_per_cm": 3423, "harmonic_with_D_per_cm": 2639, "normal_intensity_km_per_mol": {"r²SCAN+rVV10": 0.5, "rev-vdW-DF2": 0.7, "PBEsol": 1.8}, "bond_Å": {"r²SCAN+rVV10": 1.012, "rev-vdW-DF2": 1.022, "PBEsol": 1.023}, "force_constant_eV_per_Å2": 41.7}, {"assignment": "free N–H stretch of hydrogen-bonded NH₂ on Si", "at": "N132", "modes": 1, "harmonic_per_cm": {"r²SCAN+rVV10": 3549, "rev-vdW-DF2": 3444, "PBEsol": 3472}, "with_anharmonicity_per_cm": 3391, "harmonic_with_D_per_cm": 2601, "normal_intensity_km_per_mol": {"r²SCAN+rVV10": 0.9, "rev-vdW-DF2": 0.8, "PBEsol": 1.7}, "bond_Å": {"r²SCAN+rVV10": 1.012, "rev-vdW-DF2": 1.022, "PBEsol": 1.022}, "force_constant_eV_per_Å2": 41.6}, {"assignment": "antisymmetric N–H stretch of weakly hydrogen-bonded NH₂ on Hf and Si", "at": "N151", "modes": 1, "harmonic_per_cm": {"r²SCAN+rVV10": 3521, "rev-vdW-DF2": 3411, "PBEsol": 3403}, "with_anharmonicity_per_cm": 3361, "harmonic_with_D_per_cm": 2586, "bond_Å": {"r²SCAN+rVV10": 1.015, "rev-vdW-DF2": 1.025, "PBEsol": 1.027}, "force_constant_eV_per_Å2": 40.2, "hydrogen_bond": "2.27 Å from H to N"}, {"assignment": "antisymmetric N–H stretch of NH₂ on Hf", "at": "N161", "modes": 1, "harmonic_per_cm": {"r²SCAN+rVV10": 3501, "rev-vdW-DF2": 3398, "PBEsol": 3424}, "with_anharmonicity_per_cm": 3343, "harmonic_with_D_per_cm": 2574, "normal_intensity_km_per_mol": {"r²SCAN+rVV10": 0.1, "rev-vdW-DF2": 0.2, "PBEsol": 0.0}, "in_plane_intensity_km_per_mol": {"PBEsol": 1.9}, "bond_Å": {"r²SCAN+rVV10": 1.019, "rev-vdW-DF2": 1.028, "PBEsol": 1.029}, "force_constant_eV_per_Å2": 39.7}, {"assignment": "symmetric N–H stretch of weakly hydrogen-bonded NH₂ on Hf and Si", "at": "N133", "modes": 1, "harmonic_per_cm": {"r²SCAN+rVV10": 3499, "rev-vdW-DF2": 3393, "PBEsol": 3399}, "with_anharmonicity_per_cm": 3340, "harmonic_with_D_per_cm": 2530, "normal_intensity_km_per_mol": {"r²SCAN+rVV10": 0.2, "rev-vdW-DF2": 0.0, "PBEsol": 0.7}, "bond_Å": {"r²SCAN+rVV10": 1.011, "rev-vdW-DF2": 1.021, "PBEsol": 1.022}, "force_constant_eV_per_Å2": 41.8, "hydrogen_bond": "2.42 Å from H to N"}, {"assignment": "symmetric N–H stretch of weakly hydrogen-bonded NH₂ on Si", "at": "N150", "modes": 1, "harmonic_per_cm": {"r²SCAN+rVV10": 3495, "rev-vdW-DF2": 3391, "PBEsol": 3382}, "with_anharmonicity_per_cm": 3337, "harmonic_with_D_per_cm": 2527, "normal_intensity_km_per_mol": {"r²SCAN+rVV10": 1.7, "rev-vdW-DF2": 1.4, "PBEsol": 0.2}, "bond_Å": {"r²SCAN+rVV10": 1.012, "rev-vdW-DF2": 1.022, "PBEsol": 1.022}, "force_constant_eV_per_Å2": 41.5, "hydrogen_bond": "2.29 Å from H to N"}, {"assignment": "symmetric N–H stretch of NH₂ on Hf", "at": "N164", "modes": 1, "harmonic_per_cm": {"r²SCAN+rVV10": 3490, "rev-vdW-DF2": 3387, "PBEsol": 3403}, "with_anharmonicity_per_cm": 3331, "harmonic_with_D_per_cm": 2524, "normal_intensity_km_per_mol": {"r²SCAN+rVV10": 1.5, "rev-vdW-DF2": 1.7, "PBEsol": 0.2}, "bond_Å": {"r²SCAN+rVV10": 1.012, "rev-vdW-DF2": 1.022, "PBEsol": 1.023}, "force_constant_eV_per_Å2": 41.7}, {"assignment": "free N–H stretch of hydrogen-bonded NH₂ on Hf and Si", "at": "N143", "modes": 1, "harmonic_per_cm": {"r²SCAN+rVV10": 3461, "rev-vdW-DF2": 3351, "PBEsol": 3370}, "with_anharmonicity_per_cm": 3302, "harmonic_with_D_per_cm": 2531, "bond_Å": {"r²SCAN+rVV10": 1.019, "rev-vdW-DF2": 1.029, "PBEsol": 1.029}, "force_constant_eV_per_Å2": 39.2}, {"assignment": "N–H stretch of NH on two Si", "at": "N100", "modes": 1, "harmonic_per_cm": {"r²SCAN+rVV10": 3438, "rev-vdW-DF2": 3331, "PBEsol": 3309}, "with_anharmonicity_per_cm": 3269, "harmonic_with_D_per_cm": 2512, "bond_Å": {"r²SCAN+rVV10": 1.018, "rev-vdW-DF2": 1.028, "PBEsol": 1.031}, "force_constant_eV_per_Å2": 39.4}, {"assignment": "symmetric N–H stretch of NH₂ on Hf", "at": "N161", "modes": 1, "harmonic_per_cm": {"r²SCAN+rVV10": 3422, "rev-vdW-DF2": 3323, "PBEsol": 3344}, "with_anharmonicity_per_cm": 3263, "harmonic_with_D_per_cm": 2475, "normal_intensity_km_per_mol": {"r²SCAN+rVV10": 0.2, "rev-vdW-DF2": 0.1, "PBEsol": 0.2}, "in_plane_intensity_km_per_mol": {"PBEsol": 1.3}, "bond_Å": {"r²SCAN+rVV10": 1.019, "rev-vdW-DF2": 1.028, "PBEsol": 1.029}, "force_constant_eV_per_Å2": 39.6}, {"assignment": "symmetric N–H stretch of weakly hydrogen-bonded NH₂ on Hf and Si", "at": "N151", "modes": 1, "harmonic_per_cm": {"r²SCAN+rVV10": 3388, "rev-vdW-DF2": 3274, "PBEsol": 3261}, "with_anharmonicity_per_cm": 3220, "harmonic_with_D_per_cm": 2457, "bond_Å": {"r²SCAN+rVV10": 1.02, "rev-vdW-DF2": 1.031, "PBEsol": 1.033}, "force_constant_eV_per_Å2": 38.5, "hydrogen_bond": "2.34 Å from H to Cl"}, {"assignment": "N–H stretch of hydrogen-bonded NH₂ on Si", "at": "N132", "modes": 1, "harmonic_per_cm": {"r²SCAN+rVV10": 3281, "rev-vdW-DF2": 3154, "PBEsol": 3034}, "with_anharmonicity_per_cm": 3081, "harmonic_with_D_per_cm": 2391, "bond_Å": {"r²SCAN+rVV10": 1.025, "rev-vdW-DF2": 1.036, "PBEsol": 1.046}, "force_constant_eV_per_Å2": 36.8, "hydrogen_bond": "2.13 Å from H to N"}, {"assignment": "N–H stretch of hydrogen-bonded NH₂ on Hf and Si", "at": "N143", "modes": 1, "harmonic_per_cm": {"r²SCAN+rVV10": 3172, "rev-vdW-DF2": 3049, "PBEsol": 2963}, "with_anharmonicity_per_cm": 2980, "harmonic_with_D_per_cm": 2307, "bond_Å": {"r²SCAN+rVV10": 1.036, "rev-vdW-DF2": 1.048, "PBEsol": 1.056}, "force_constant_eV_per_Å2": 32.7, "hydrogen_bond": "2.01 Å from H to N"}, {"assignment": "scissor of NH₂ on Si", "at": "N132", "modes": 1, "harmonic_per_cm": {"r²SCAN+rVV10": 1601, "rev-vdW-DF2": 1558, "PBEsol": 1542}, "harmonic_with_D_per_cm": 1187}, {"assignment": "scissor of NH₂ on Hf and Si", "at": "N133 N143 N151", "mixed_with": "scissor of NH₂ on Hf (15%)", "modes": 3, "harmonic_per_cm": {"r²SCAN+rVV10": 1574, "rev-vdW-DF2": 1527, "PBEsol": 1499}, "range_per_cm": [1564, 1594], "by_field_per_cm": {"normal": 1569, "in_plane": 1578}, "harmonic_with_D_per_cm": 1167}, {"assignment": "scissor of NH₂ on Hf", "at": "N161 N164", "share_percent": 57, "mixed_with": "scissor of NH₂ on Hf and Si (22%); scissor of NH₂ on Si (19%)", "modes": 2, "harmonic_per_cm": {"r²SCAN+rVV10": 1546, "rev-vdW-DF2": 1501, "PBEsol": 1470}, "range_per_cm": [1539, 1549], "by_field_per_cm": {"normal": 1549, "in_plane": 1540}, "harmonic_with_D_per_cm": 1147}, {"assignment": "scissor of NH₂ on Si", "at": "N150", "share_percent": 57, "mixed_with": "scissor of NH₂ on Hf (33%)", "modes": 1, "harmonic_per_cm": {"r²SCAN+rVV10": 1530, "rev-vdW-DF2": 1482, "PBEsol": 1444}, "harmonic_with_D_per_cm": 1142}, {"assignment": "bend of NH on two Si", "at": "N100", "mixed_with": "antisymmetric Si–N stretch of NH on two Si (16%)", "modes": 1, "harmonic_per_cm": {"r²SCAN+rVV10": 1162, "rev-vdW-DF2": 1132, "PBEsol": 1117}, "harmonic_with_D_per_cm": 997}, {"assignment": "antisymmetric Si–N stretch of N on Hf and two Si", "at": "N97", "share_percent": 65, "modes": 1, "harmonic_per_cm": {"r²SCAN+rVV10": 1080, "rev-vdW-DF2": 1050, "PBEsol": 1066}, "harmonic_with_D_per_cm": 1078, "bond_Å": {"r²SCAN+rVV10": 1.689, "rev-vdW-DF2": 1.699, "PBEsol": 1.693}, "force_constant_eV_per_Å2": 21.3}, {"assignment": "twist of NH₂ on Hf and Si", "at": "N143", "share_percent": 46, "mixed_with": "wag of NH₂ on Hf and Si (34%)", "modes": 1, "harmonic_per_cm": {"r²SCAN+rVV10": 1066, "rev-vdW-DF2": 1040, "PBEsol": 1048}}, {"assignment": "wag of NH₂ on Hf and Si", "at": "N143", "share_percent": 57, "mixed_with": "twist of NH₂ on Hf and Si (28%)", "modes": 1, "harmonic_per_cm": {"r²SCAN+rVV10": 975, "rev-vdW-DF2": 957, "PBEsol": 933}}, {"assignment": "twist of NH₂ on Hf and Si", "at": "N151", "share_percent": 69, "mixed_with": "rock of NH₂ on Hf and Si (17%)", "modes": 1, "harmonic_per_cm": {"r²SCAN+rVV10": 940, "rev-vdW-DF2": 924, "PBEsol": 920}, "harmonic_with_D_per_cm": 745, "normal_intensity_km_per_mol": {"r²SCAN+rVV10": 0.1, "rev-vdW-DF2": 0.0, "PBEsol": 0.7}}, {"assignment": "rock of NH₂ on Si", "at": "N132 N150", "share_percent": 77, "modes": 2, "harmonic_per_cm": {"r²SCAN+rVV10": 912, "rev-vdW-DF2": 895, "PBEsol": 898}, "range_per_cm": [899, 923], "harmonic_with_D_per_cm": 725}, {"assignment": "Si–N stretch of NH₂ on Si", "at": "N132 N150", "share_percent": 62, "coupling_percent": 5, "modes": 2, "harmonic_per_cm": {"r²SCAN+rVV10": 846, "rev-vdW-DF2": 816, "PBEsol": 829}, "range_per_cm": [824, 848], "harmonic_with_D_per_cm": 809, "bond_Å": {"r²SCAN+rVV10": 1.732, "rev-vdW-DF2": 1.744, "PBEsol": 1.737}, "force_constant_eV_per_Å2": 19.3}, {"assignment": "rock of NH₂ on Hf and Si", "at": "N133", "share_percent": 24, "mixed_with": "Si–N stretch of NH₂ on Hf and Si (22%)", "coupling_percent": 6, "modes": 1, "harmonic_per_cm": {"r²SCAN+rVV10": 843, "rev-vdW-DF2": 822, "PBEsol": 820}}, {"assignment": "wag of NH₂ on Hf and Si", "at": "N151", "share_percent": 70, "modes": 1, "harmonic_per_cm": {"r²SCAN+rVV10": 834, "rev-vdW-DF2": 826, "PBEsol": 821}, "harmonic_with_D_per_cm": 655}, {"assignment": "Si–N stretch of NH₂ on Hf and Si", "at": "N133 N143 N151", "share_percent": 46, "coupling_percent": 5, "modes": 4, "harmonic_per_cm": {"r²SCAN+rVV10": 806, "rev-vdW-DF2": 783, "PBEsol": 786}, "range_per_cm": [770, 839], "by_field_per_cm": {"normal": 816, "in_plane": 806}, "harmonic_with_D_per_cm": 754, "bond_Å": {"r²SCAN+rVV10": 1.759, "rev-vdW-DF2": 1.772, "PBEsol": 1.764}, "force_constant_eV_per_Å2": 16.4}, {"assignment": "bend of NH on two Si", "at": "N100", "share_percent": 46, "coupling_percent": 7, "modes": 1, "harmonic_per_cm": {"r²SCAN+rVV10": 715, "rev-vdW-DF2": 704, "PBEsol": 711}, "harmonic_with_D_per_cm": 524}, {"assignment": "rock of NH₂ on Hf", "at": "N161", "share_percent": 53, "coupling_percent": 9, "modes": 1, "harmonic_per_cm": {"r²SCAN+rVV10": 640, "rev-vdW-DF2": 626, "PBEsol": 631}, "harmonic_with_D_per_cm": 479}, {"assignment": "Hf–N stretch of NH₂ on Hf", "at": "N164", "share_percent": 52, "mixed_with": "motion of the slab's own bonds (22%)", "coupling_percent": 22, "modes": 1, "harmonic_per_cm": {"r²SCAN+rVV10": 544, "rev-vdW-DF2": 534, "PBEsol": 534}, "bond_Å": {"r²SCAN+rVV10": 2.08, "rev-vdW-DF2": 2.088, "PBEsol": 2.077}, "force_constant_eV_per_Å2": 13.9}, {"assignment": "Hf–N stretch of NH₂ on Hf", "at": "N161", "coupling_percent": 7, "modes": 1, "harmonic_per_cm": {"r²SCAN+rVV10": 486, "rev-vdW-DF2": 471, "PBEsol": 470}, "bond_Å": {"r²SCAN+rVV10": 2.133, "rev-vdW-DF2": 2.146, "PBEsol": 2.144}, "force_constant_eV_per_Å2": 10.2}, {"assignment": "torsion of NH₂ on Hf", "at": "N164", "share_percent": 39, "mixed_with": "wag of NH₂ on Hf (38%)", "coupling_percent": 6, "modes": 1, "harmonic_per_cm": {"r²SCAN+rVV10": 479, "rev-vdW-DF2": 470, "PBEsol": 467}, "harmonic_with_D_per_cm": 367}], "strongest_left_out_for_their_coupling": ["wag of NH₂ on Hf and Si", "symmetric Si–N stretch of NH on two Si", "wag of NH₂ on Si", "rock of NH₂ on Hf and Si", "torsion of NH₂ on Si", "antisymmetric Si–N stretch of NH on two Si"], "agreement": "rev-vdW-DF2's wavenumbers lie a mean 2.7% below r²SCAN+rVV10's, and it agrees on the order of 117 of 117 pairs of bands 20 to 200 cm⁻¹ apart. PBEsol's wavenumbers lie a mean 3.0% below r²SCAN+rVV10's, and it agrees on the order of 115 of 117 pairs of bands 20 to 200 cm⁻¹ apart."}, "after_the_step": {"moving_atoms": "HfSi₆N₁₀H₁₇", "modes_given": "47 of 102", "bands": [{"assignment": "antisymmetric N–H stretch of NH₂ on Si", "at": "N132", "modes": 1, "harmonic_per_cm": {"r²SCAN+rVV10": 3572, "rev-vdW-DF2": 3466, "PBEsol": 3495}, "with_anharmonicity_per_cm": 3414, "harmonic_with_D_per_cm": 2630, "normal_intensity_km_per_mol": {"r²SCAN+rVV10": 0.5, "rev-vdW-DF2": 0.4, "PBEsol": 1.2}, "bond_Å": {"r²SCAN+rVV10": 1.013, "rev-vdW-DF2": 1.023, "PBEsol": 1.023}, "force_constant_eV_per_Å2": 41.4}, {"assignment": "antisymmetric N–H stretch of NH₂ on Hf", "at": "N161 N164 N167", "modes": 3, "harmonic_per_cm": {"r²SCAN+rVV10": 3566, "rev-vdW-DF2": 3460, "PBEsol": 3489}, "range_per_cm": [3553, 3574], "with_anharmonicity_per_cm": 3406, "harmonic_with_D_per_cm": 2625, "bond_Å": {"r²SCAN+rVV10": 1.013, "rev-vdW-DF2": 1.023, "PBEsol": 1.023}, "force_constant_eV_per_Å2": 41.3}, {"assignment": "free N–H stretch of hydrogen-bonded NH₂ on Si", "at": "N151", "modes": 1, "harmonic_per_cm": {"r²SCAN+rVV10": 3559, "rev-vdW-DF2": 3438, "PBEsol": 3448}, "with_anharmonicity_per_cm": 3398, "harmonic_with_D_per_cm": 2610, "normal_intensity_km_per_mol": {"r²SCAN+rVV10": 1.6, "rev-vdW-DF2": 0.8, "PBEsol": 0.3}, "bond_Å": {"r²SCAN+rVV10": 1.011, "rev-vdW-DF2": 1.022, "PBEsol": 1.023}, "force_constant_eV_per_Å2": 42.1}, {"assignment": "free N–H stretch of hydrogen-bonded NH₂ on Hf and Si", "at": "N133", "modes": 1, "harmonic_per_cm": {"r²SCAN+rVV10": 3558, "rev-vdW-DF2": 3442, "PBEsol": 3468}, "with_anharmonicity_per_cm": 3397, "harmonic_with_D_per_cm": 2613, "bond_Å": {"r²SCAN+rVV10": 1.011, "rev-vdW-DF2": 1.021, "PBEsol": 1.021}, "force_constant_eV_per_Å2": 41.7}, {"assignment": "free N–H stretch of hydrogen-bonded NH₂ on Si", "at": "N150", "modes": 1, "harmonic_per_cm": {"r²SCAN+rVV10": 3522, "rev-vdW-DF2": 3412, "PBEsol": 3439}, "with_anharmonicity_per_cm": 3363, "harmonic_with_D_per_cm": 2582, "normal_intensity_km_per_mol": {"r²SCAN+rVV10": 0.2, "rev-vdW-DF2": 0.2, "PBEsol": 0.0}, "bond_Å": {"r²SCAN+rVV10": 1.015, "rev-vdW-DF2": 1.024, "PBEsol": 1.024}, "force_constant_eV_per_Å2": 40.6}, {"assignment": "symmetric N–H stretch of NH₂ on Hf", "at": "N161 N164 N167", "modes": 3, "harmonic_per_cm": {"r²SCAN+rVV10": 3475, "rev-vdW-DF2": 3372, "PBEsol": 3397}, "range_per_cm": [3467, 3484], "with_anharmonicity_per_cm": 3316, "harmonic_with_D_per_cm": 2513, "normal_intensity_km_per_mol": {"r²SCAN+rVV10": 0.4, "rev-vdW-DF2": 0.3, "PBEsol": 0.3}, "bond_Å": {"r²SCAN+rVV10": 1.014, "rev-vdW-DF2": 1.023, "PBEsol": 1.023}, "force_constant_eV_per_Å2": 41.3}, {"assignment": "free N–H stretch of hydrogen-bonded NH₂ on Hf and Si", "at": "N143", "modes": 1, "harmonic_per_cm": {"r²SCAN+rVV10": 3474, "rev-vdW-DF2": 3365, "PBEsol": 3397}, "with_anharmonicity_per_cm": 3316, "harmonic_with_D_per_cm": 2542, "bond_Å": {"r²SCAN+rVV10": 1.018, "rev-vdW-DF2": 1.028, "PBEsol": 1.028}, "force_constant_eV_per_Å2": 39.4}, {"assignment": "symmetric N–H stretch of NH₂ on Si", "at": "N132", "modes": 1, "harmonic_per_cm": {"r²SCAN+rVV10": 3472, "rev-vdW-DF2": 3366, "PBEsol": 3379}, "with_anharmonicity_per_cm": 3312, "harmonic_with_D_per_cm": 2513, "bond_Å": {"r²SCAN+rVV10": 1.014, "rev-vdW-DF2": 1.024, "PBEsol": 1.025}, "force_constant_eV_per_Å2": 41.0}, {"assignment": "N–H stretch of hydrogen-bonded NH on two Si", "at": "N100", "modes": 1, "harmonic_per_cm": {"r²SCAN+rVV10": 3406, "rev-vdW-DF2": 3202, "PBEsol": 2979}, "with_anharmonicity_per_cm": 3229, "harmonic_with_D_per_cm": 2490, "bond_Å": {"r²SCAN+rVV10": 1.019, "rev-vdW-DF2": 1.034, "PBEsol": 1.049}, "force_constant_eV_per_Å2": 38.5, "hydrogen_bond": "2.09 Å from H to N"}, {"assignment": "N–H stretch of hydrogen-bonded NH₂ on Hf and Si", "at": "N133", "modes": 1, "harmonic_per_cm": {"r²SCAN+rVV10": 3374, "rev-vdW-DF2": 3240, "PBEsol": 3119}, "with_anharmonicity_per_cm": 3200, "harmonic_with_D_per_cm": 2448, "bond_Å": {"r²SCAN+rVV10": 1.021, "rev-vdW-DF2": 1.033, "PBEsol": 1.042}, "force_constant_eV_per_Å2": 37.7, "hydrogen_bond": "2.07 Å from H to N"}, {"assignment": "N–H stretch of hydrogen-bonded NH₂ on Si", "at": "N150", "modes": 1, "harmonic_per_cm": {"r²SCAN+rVV10": 3338, "rev-vdW-DF2": 3222, "PBEsol": 3152}, "with_anharmonicity_per_cm": 3154, "harmonic_with_D_per_cm": 2426, "bond_Å": {"r²SCAN+rVV10": 1.023, "rev-vdW-DF2": 1.034, "PBEsol": 1.041}, "force_constant_eV_per_Å2": 37.4, "hydrogen_bond": "2.16 Å from H to N"}, {"assignment": "N–H stretch of hydrogen-bonded NH₂ on Hf and Si", "at": "N143", "modes": 1, "harmonic_per_cm": {"r²SCAN+rVV10": 3259, "rev-vdW-DF2": 3139, "PBEsol": 3089}, "with_anharmonicity_per_cm": 3080, "harmonic_with_D_per_cm": 2368, "bond_Å": {"r²SCAN+rVV10": 1.03, "rev-vdW-DF2": 1.042, "PBEsol": 1.047}, "force_constant_eV_per_Å2": 34.5, "hydrogen_bond": "2.08 Å from H to N"}, {"assignment": "N–H stretch of hydrogen-bonded NH₂ on Si", "at": "N151", "modes": 1, "harmonic_per_cm": {"r²SCAN+rVV10": 3232, "rev-vdW-DF2": 3113, "PBEsol": 3042}, "with_anharmonicity_per_cm": 3017, "harmonic_with_D_per_cm": 2356, "bond_Å": {"r²SCAN+rVV10": 1.026, "rev-vdW-DF2": 1.037, "PBEsol": 1.046}, "force_constant_eV_per_Å2": 36.0, "hydrogen_bond": "2.02 Å from H to N"}, {"assignment": "scissor of NH₂ on Si", "at": "N132 N150 N151", "share_percent": 61, "mixed_with": "scissor of NH₂ on Hf (22%); scissor of NH₂ on Hf and Si (14%)", "modes": 4, "harmonic_per_cm": {"r²SCAN+rVV10": 1575, "rev-vdW-DF2": 1531, "PBEsol": 1506}, "range_per_cm": [1556, 1585], "harmonic_with_D_per_cm": 1170}, {"assignment": "scissor of NH₂ on Hf and Si", "at": "N133 N143", "share_percent": 52, "mixed_with": "scissor of NH₂ on Hf (30%); scissor of NH₂ on Si (15%)", "modes": 2, "harmonic_per_cm": {"r²SCAN+rVV10": 1572, "rev-vdW-DF2": 1527, "PBEsol": 1502}, "range_per_cm": [1564, 1595], "harmonic_with_D_per_cm": 1164, "normal_intensity_km_per_mol": {"r²SCAN+rVV10": 0.4, "rev-vdW-DF2": 2.8, "PBEsol": 16}}, {"assignment": "scissor of NH₂ on Hf", "at": "N161 N164 N167", "share_percent": 72, "mixed_with": "scissor of NH₂ on Hf and Si (22%)", "modes": 2, "harmonic_per_cm": {"r²SCAN+rVV10": 1536, "rev-vdW-DF2": 1494, "PBEsol": 1467}, "range_per_cm": [1534, 1539], "harmonic_with_D_per_cm": 1138}, {"assignment": "bend of NH on two Si", "at": "N100", "modes": 1, "harmonic_per_cm": {"r²SCAN+rVV10": 1188, "rev-vdW-DF2": 1183, "PBEsol": 1208}, "normal_intensity_km_per_mol": {"r²SCAN+rVV10": 1.6, "rev-vdW-DF2": 0.5, "PBEsol": 0.0}}, {"assignment": "antisymmetric Si–N stretch of N on Hf and two Si", "at": "N97", "share_percent": 66, "modes": 1, "harmonic_per_cm": {"r²SCAN+rVV10": 1054, "rev-vdW-DF2": 1022, "PBEsol": 1028}, "harmonic_with_D_per_cm": 1052, "bond_Å": {"r²SCAN+rVV10": 1.695, "rev-vdW-DF2": 1.706, "PBEsol": 1.704}, "force_constant_eV_per_Å2": 20.7}, {"assignment": "twist of NH₂ on Hf and Si", "at": "N143", "share_percent": 48, "mixed_with": "wag of NH₂ on Hf and Si (31%)", "modes": 1, "harmonic_per_cm": {"r²SCAN+rVV10": 1033, "rev-vdW-DF2": 1011, "PBEsol": 1008}}, {"assignment": "rock of NH₂ on Si", "at": "N150", "share_percent": 55, "mixed_with": "wag of NH₂ on Hf and Si (17%)", "modes": 1, "harmonic_per_cm": {"r²SCAN+rVV10": 974, "rev-vdW-DF2": 957, "PBEsol": 966}}, {"assignment": "wag of NH₂ on Hf and Si", "at": "N143", "share_percent": 44, "mixed_with": "rock of NH₂ on Si (21%); twist of NH₂ on Hf and Si (19%)", "modes": 1, "harmonic_per_cm": {"r²SCAN+rVV10": 967, "rev-vdW-DF2": 948, "PBEsol": 930}}, {"assignment": "rock of NH₂ on Si", "at": "N151", "share_percent": 64, "modes": 1, "harmonic_per_cm": {"r²SCAN+rVV10": 924, "rev-vdW-DF2": 923, "PBEsol": 946}}, {"assignment": "twist of NH₂ on Hf and Si", "at": "N133", "share_percent": 49, "modes": 1, "harmonic_per_cm": {"r²SCAN+rVV10": 904, "rev-vdW-DF2": 887, "PBEsol": 908}, "normal_intensity_km_per_mol": {"r²SCAN+rVV10": 0.5, "rev-vdW-DF2": 2.7, "PBEsol": 11}}, {"assignment": "rock of NH₂ on Si", "at": "N132", "share_percent": 71, "coupling_percent": 5, "modes": 1, "harmonic_per_cm": {"r²SCAN+rVV10": 874, "rev-vdW-DF2": 859, "PBEsol": 854}, "harmonic_with_D_per_cm": 706}, {"assignment": "Si–N stretch of NH₂ on Si", "at": "N150 N151", "share_percent": 56, "mixed_with": "motion of the slab's own bonds (18%)", "coupling_percent": 5, "modes": 2, "harmonic_per_cm": {"r²SCAN+rVV10": 858, "rev-vdW-DF2": 832, "PBEsol": 835}, "range_per_cm": [853, 865], "bond_Å": {"r²SCAN+rVV10": 1.719, "rev-vdW-DF2": 1.734, "PBEsol": 1.732}, "force_constant_eV_per_Å2": 20.7}, {"assignment": "symmetric Si–N stretch of N on Hf and two Si", "at": "N97", "share_percent": 28, "coupling_percent": 4, "modes": 1, "harmonic_per_cm": {"r²SCAN+rVV10": 828, "rev-vdW-DF2": 808, "PBEsol": 815}, "bond_Å": {"r²SCAN+rVV10": 1.694, "rev-vdW-DF2": 1.704, "PBEsol": 1.702}, "force_constant_eV_per_Å2": 20.9}, {"assignment": "Si–N stretch of NH₂ on Si", "at": "N132", "coupling_percent": 8, "modes": 1, "harmonic_per_cm": {"r²SCAN+rVV10": 807, "rev-vdW-DF2": 782}, "harmonic_with_D_per_cm": 774, "bond_Å": {"r²SCAN+rVV10": 1.745, "rev-vdW-DF2": 1.758, "PBEsol": 1.754}, "force_constant_eV_per_Å2": 18.1}, {"assignment": "Si–N stretch of NH₂ on Hf and Si", "at": "N133 N143", "share_percent": 75, "coupling_percent": 4, "modes": 2, "harmonic_per_cm": {"r²SCAN+rVV10": 790, "rev-vdW-DF2": 768, "PBEsol": 776}, "harmonic_with_D_per_cm": 742, "bond_Å": {"r²SCAN+rVV10": 1.766, "rev-vdW-DF2": 1.779, "PBEsol": 1.772}, "force_constant_eV_per_Å2": 15.8}, {"assignment": "wag of NH₂ on Hf and Si", "at": "N133", "share_percent": 38, "mixed_with": "skeletal bend at Si on four N (20%)", "coupling_percent": 4, "modes": 1, "harmonic_per_cm": {"r²SCAN+rVV10": 773, "rev-vdW-DF2": 754, "PBEsol": 757}, "normal_intensity_km_per_mol": {"r²SCAN+rVV10": 0.0, "rev-vdW-DF2": 5.2, "PBEsol": 3.2}}, {"assignment": "torsion of NH₂ on Si", "at": "N151", "share_percent": 37, "mixed_with": "wag of NH₂ on Si (22%); bend of NH on two Si (16%)", "coupling_percent": 4, "modes": 1, "harmonic_per_cm": {"r²SCAN+rVV10": 719, "rev-vdW-DF2": 725}, "normal_intensity_km_per_mol": {"r²SCAN+rVV10": 0.5, "rev-vdW-DF2": 0.1}}, {"assignment": "rock of NH₂ on Hf", "at": "N161", "share_percent": 59, "coupling_percent": 10, "modes": 1, "harmonic_per_cm": {"r²SCAN+rVV10": 635, "rev-vdW-DF2": 620, "PBEsol": 614}}, {"assignment": "antisymmetric Hf–N stretch of NH₂ on Hf", "at": "N161 N164 N167", "share_percent": 63, "coupling_percent": 5, "modes": 2, "harmonic_per_cm": {"r²SCAN+rVV10": 517, "rev-vdW-DF2": 509, "PBEsol": 506}, "range_per_cm": [496, 522], "by_field_per_cm": {"normal": 496, "in_plane": 518}, "bond_Å": {"r²SCAN+rVV10": 2.103, "rev-vdW-DF2": 2.11, "PBEsol": 2.1}, "force_constant_eV_per_Å2": 12.9}, {"assignment": "wag of NH₂ on Hf", "at": "N161 N164 N167", "share_percent": 41, "mixed_with": "torsion of NH₂ on Hf (21%)", "coupling_percent": 13, "modes": 3, "harmonic_per_cm": {"r²SCAN+rVV10": 447, "rev-vdW-DF2": 445, "PBEsol": 452}, "range_per_cm": [423, 482], "harmonic_with_D_per_cm": 336}], "strongest_left_out_for_their_coupling": ["symmetric Si–N stretch of NH on two Si", "wag of NH₂ on Hf", "antisymmetric Si–N stretch of NH on two Si", "wag of NH₂ on Si", "skeletal bend at NH on two Si", "skeletal bend at Si on four N"], "agreement": "rev-vdW-DF2's wavenumbers lie a mean 2.6% below r²SCAN+rVV10's, and it agrees on the order of 119 of 121 pairs of bands 20 to 200 cm⁻¹ apart. PBEsol's wavenumbers lie a mean 2.9% below r²SCAN+rVV10's, and it agrees on the order of 98 of 104 pairs of bands 20 to 200 cm⁻¹ apart."}, "difference_spectrum": {"about": "r²SCAN+rVV10's harmonic spectrum of the moving groups alone, after the step less before, for a field along the normal, with Gaussian lines 20 cm⁻¹ wide at half height. These are its largest peaks above 1120 cm⁻¹ that come from the bands given, each as the km/mol of one line of the same height. A band that only shifts makes a loss beside a gain, though one of the two can be too low or too weak to be listed. Gases aren't included. Nor are any groups that were held, whose intensities can change by as much or more, as an adsorbate screens or turns them.", "peaks": [{"per_cm": 3521, "mostly": "antisymmetric N–H stretch of weakly hydrogen-bonded NH₂ on Hf and Si"}, {"per_cm": 3438, "mostly": "N–H stretch of NH on two Si"}, {"per_cm": 3408, "mostly": "N–H stretch of hydrogen-bonded NH on two Si"}, {"per_cm": 3388, "mostly": "symmetric N–H stretch of weakly hydrogen-bonded NH₂ on Hf and Si"}, {"per_cm": 3370, "mostly": "N–H stretch of hydrogen-bonded NH₂ on Hf and Si"}, {"per_cm": 3338, "mostly": "N–H stretch of hydrogen-bonded NH₂ on Si"}, {"per_cm": 3281, "mostly": "N–H stretch of hydrogen-bonded NH₂ on Si"}, {"per_cm": 3232, "mostly": "N–H stretch of hydrogen-bonded NH₂ on Si"}, {"per_cm": 3172, "mostly": "N–H stretch of hydrogen-bonded NH₂ on Hf and Si"}, {"per_cm": 1602, "mostly": "scissor of NH₂ on Si"}, {"per_cm": 1577, "mostly": "scissor of NH₂ on Si"}, {"per_cm": 1549, "mostly": "scissor of NH₂ on Hf"}], "held_groups": "By PBEsol's forces in fields of ±0.1 V/Å, and with each bond as a local mode, the held bonds' stretches' summed normal intensity goes from 166 to 148 km/mol for 15 N–H."}, "run_times": ["r²SCAN+rVV10 relaxation in VASP, after a rough warm-up in PBEsol, 2 runs (166 to 168 atoms): 1,401 to 2,293 s each on 32 vCPUs (AMD EPYC).", "r²SCAN+rVV10 force constants and dipole derivatives by finite differences in VASP, after a rough warm-up in PBEsol, 26 runs (166 to 168 atoms): 1,373 to 7,882 s each on 32 vCPUs (AMD EPYC, Intel Xeon).", "rev-vdW-DF2 relaxation in VASP, after a rough warm-up in PBEsol, 2 runs (166 to 168 atoms): 2,038 to 2,040 s each on 16 vCPUs (AMD EPYC).", "rev-vdW-DF2 force constants and dipole derivatives by finite differences in VASP, after a rough warm-up in PBEsol, 20 runs (166 to 168 atoms): 1,515 to 8,580 s each on 16 vCPUs (AMD EPYC).", "PBEsol relaxation in VASP, after a rough warm-up in PBEsol, 2 runs (166 to 168 atoms): 1,118 to 1,463 s each on 16 vCPUs (AMD EPYC).", "PBEsol force constants and dipole derivatives by finite differences in VASP, after a rough warm-up in PBEsol, 20 runs (166 to 168 atoms): 546 to 5,696 s each on 16 vCPUs (AMD EPYC).", "PBEsol Born charges by perturbation theory in VASP, after a rough warm-up in PBEsol, 2 runs (166 to 168 atoms): 2,478 to 4,364 s each on 16 vCPUs (AMD EPYC, Intel Xeon).", "PBEsol forces in two fields along the normal in VASP, after a rough warm-up in PBEsol, 2 runs (166 to 168 atoms): 551 to 688 s each on 16 vCPUs (AMD EPYC, Intel Xeon)."]}